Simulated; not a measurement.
{"formula": "Ni12GaSn3", "space_group": "P4/mmm", "property": "magnetic ground state among collinear orders", "method": {"name": "r²SCAN", "program": "dft", "known_error": "On metals of V to Ni other than oxides and halides in our tests, it told rightly whether a magnet has a net moment or is an antiferromagnet in 82 of 96, made strong magnets' net moments 14% too large on average, and gave moments to 13 of 22 that have no magnetic order. Its competing phases and elements may have used any of our builds. Put on one zero, their energies agreed within 0.13 meV per atom in nine of ten, but about one magnetic run in fifty ended in another state."}, "notes": ["The moments are spins alone, and a site's is that within a sphere whose radius is about 0.4 of its atom's shortest bond.", "A label such as Ni1 counts that element's sites, in the structure's order.", "The values with spin–orbit coupling rest on a further run, with no atom moved and the spins started along c. All the others leave it out.", "Moments that are too large can reverse the polarisation's sign, as they do in iron.", "In our tests r²SCAN made most magnetic metals' net moments too large, a few by over half. A weak moment can be several times too large, and even a large one may not be real."], "caution": "Some of these results are doubtful; see the notes after them.", "structure": {"cell": {"a": 3.662, "c": 14.536}, "sites": [["Ni", "1a", 0, 0, 0], ["Ni", "1b", 0, 0, 0.5], ["Ni", "2g", 0, 0, 0.2447], ["Ni", "4i", 0, 0.5, 0.1155], ["Ni", "4i", 0, 0.5, 0.3721], ["Ga", "1c", 0.5, 0.5, 0], ["Sn", "1d", 0.5, 0.5, 0.5], ["Sn", "2h", 0.5, 0.5, 0.244]], "relaxed_in": "r²SCAN", "starting_structure": "a calculated one from the Alexandria database"}, "values": {"magnetic_order": "ferromagnetic", "kind_of_order_is_decided_in_this_method": false, "net_moment_μB_per_formula_unit": 1.41, "magnetisation_T": 0.084, "site_moments_μB": {"Ni1": 0.49, "Ni3": 0.05, "Ni4": 0.27}, "spin_polarisation_at_fermi_level_percent": -54, "with_spin_orbit": {"sizes_of_spin_moments_μB": {"Ni": {"from": 0.02, "to": 0.49}}, "net_spin_moment_μB_per_formula_unit": 1.14}, "without_it_on_the_same_k_points": {"sizes_of_spin_moments_μB": {"Ni": {"from": 0.02, "to": 0.49}}, "net_spin_moment_μB_per_formula_unit": 1.13}, "list_of_orders": [{"order": "parallel spins", "energy_meV_per_magnetic_atom": 0}, {"order": "spins opposed in none of the Ni1–Ni1 pairs at 3.66 Å and all of the Ni4–Ni4 pairs at 11.18 Å", "energy_meV_per_magnetic_atom": 0.3}, {"order": "spins opposed in half of the Ni1–Ni1 pairs at 3.66 Å and none of the Ni4–Ni4 pairs at 11.18 Å (0.2 μB on only 1/5 of the Ni)", "energy_meV_per_magnetic_atom": 15.4}]}, "ground_state": {"method": "r²SCAN", "program": "dft", "energy_above_hull_meV_per_atom": 8}, "notes_on_the_results": {"notes": ["By their coarse meshes of k-points, the list's energies can be several meV off.", "The polarisation is averaged over about 0.1 eV, and is negative since it favours the minority spin.", "The magnetic order is undecided, since the lowest states are too close to rank with confidence. One of them has opposed spins and no net moment, and the values are for another. DFT often gives a metal weak moments that the real one lacks, so this one's may not be real.", "This is the lowest state found from 15 collinear starts. The list's distances and energies, per magnetic atom, are from rougher runs with fewer k-points, on the structure relaxed from parallel spins. With the full k-points, and relaxed only where that promised a gain, the best other state lies 0.3 meV per magnetic atom higher. The list leaves out the state without moments, which lies at +16.5. The atoms that count as magnetic here are 5/12 of the Ni."]}}